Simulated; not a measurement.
{"formula": "Y5Pt2Sb", "space_group": "I4/mcm", "property": "surface energy and work function", "of": {"face": "(0 0 1)", "termination": "half a plane of Sb, with 2 Y at 1.51 Å beneath it as cut"}, "method": {"name": "r²SCAN on a slab", "program": "dft", "known_error": "In our r²SCAN tests, work functions were 0.2 eV too low on average and up to 0.7 (37 faces of 16 crystals), and five elements' mean surface energies within 21% of measurement; compounds' are untested."}, "notes": ["The surface stress is rough: in our test on one face of a metal, it went from 0.8 to 1.9 N/m with the mesh and the thickness.", "The cut leaves half of one plane on each side, and a face that ends in a whole plane can have very different values.", "The cut breaks 16.5 Y–Sb (3.30 to 3.39 Å) and 6.6 Y–Y (3.65 Å) bonds per nm², for the two new faces together.", "The slab is bare and stoichiometric. A learned potential (PET-OMat) chose its cut and starting positions, from which r²SCAN relaxed it. A reconstruction may have been missed, and no other thickness was tried.", "The values leave out spin–orbit coupling."], "values": {"surface_energy_J_per_m2": 0.84, "work_function_eV": 3.69, "tensile_surface_stress_averaged_over_directions_N_per_m": -0.4, "outer_atoms_move_out_from_slab_middle_A": {"Sb": -0.24}}, "structure": {"cell": {"a": 7.785, "c": 13.557}, "sites": [["Y", "4c", 0, 0, 0], ["Y", "16l", 0.1566, 0.6566, 0.1386], ["Pt", "8h", 0.3615, 0.8615, 0], ["Sb", "4a", 0, 0, 0.25]], "relaxed_in": "r²SCAN", "starting_structure": "a calculated one from the Materials Project", "slab": {"atoms": 64, "thickness_A": 13.6, "surface_cell": {"a": 7.78, "b": 15.57, "gamma": 90.0}}}, "ground_state": {"method": "r²SCAN", "program": "dft", "energy_above_hull_meV_per_atom": 11, "magnetic_order": "none"}, "notes_on_the_results": {"notes": ["Another cut of this face gives 0.86 J/m², as the mean of its two sides."]}, "run_times": {"this_property": ["The learned potential PET-OMat, first guess at the structure, which DFT may not use (16 atoms): 9 s on 4 vCPUs (Intel Xeon).", "The learned potential PET-OMat, screening and relaxations of candidate slabs, 3 runs (at most 112 atoms): from 54 s (1 face) to 3.4 min (13 faces) on 16 vCPUs, summing to 5.2 min.", "r²SCAN relaxation in a fixed cell, 7 runs (cell with vacuum): from 31 s (32 atoms, 25 k-points, 5 steps) to 2.2 min (64 atoms, 15 k-points, 5 steps) on 16 vCPUs, summing to 8.6 min.", "r²SCAN single point, 12 runs: from 28 s (32 atoms, 49 k-points, cell with vacuum) to 3.3 min (64 atoms, 28 k-points, cell with vacuum) on 16 vCPUs, summing to 15 min.", "Together these used 7.7 vCPU-hours.", "These runs were for 7 cuts of its faces together."]}}